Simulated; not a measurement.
{"formula": "Ni3Cu", "space_group": "P4/mmm", "property": "plasma frequency and Fermi velocity", "method": {"name": "r²SCAN", "program": "The DFT code and BoltzTraP2 26.3.1", "known_error": "In our tests on 28 metals, its plasma frequencies missed the measured ones by 13% in the median and were mostly too high, most of all in the magnets Fe and FeSn, at 1.7 and 2.6 times the measured."}, "notes": ["BoltzTraP2 interpolated the bands from 588 irreducible k-points. The sums over the Fermi surface are at 300 K, without spin–orbit coupling. The plasma frequency is Drude's, unscreened. All electrons are taken to have one mean free path λ, which isn't calculated. Correlations that make electrons heavier are left out.", "These are the figures of the magnetic order that is given, and can change much with that order.", "The remaining notes are on the crystal's structure and ground state.", "r²SCAN can give a metal moments that are too large, or that the real one lacks, and can choose the wrong order."], "caution": "The crystal's structure or ground state is in some doubt; see the notes after the results.", "values": {"plasma_frequency_eV": 4.95, "rms_fermi_velocity_1e5_m_per_s": 3.67, "resistivity_times_mean_free_path_1e-16_ohm_m2": 8.31, "lowest_plasma_frequency_eV": 4.03, "highest_plasma_frequency_eV": 5.35, "resistivity_times_mean_free_path_along_best_axis_1e-16_ohm_m2": 7.0, "resistivity_times_mean_free_path_along_worst_axis_1e-16_ohm_m2": 13.3}, "structure": {"cell": {"a": 2.475, "c": 7.004}, "sites": [["Ni", "1a", 0, 0, 0], ["Ni", "2h", 0.5, 0.5, 0.2427], ["Cu", "1b", 0, 0, 0.5]], "relaxed_in": "r²SCAN", "starting_structure": "a calculated one from the Alexandria database"}, "ground_state": {"method": "r²SCAN", "program": "dft", "energy_above_hull_meV_per_atom": 32, "magnetic_order": "antiferromagnetic", "kind_of_order_is_decided_in_this_method": false}, "notes_on_the_results": {"notes": ["The plasma frequency is 5.35 eV in the ab plane and 4.03 along c, with a root mean square of 4.95.", "The resistivity times λ is 7.00 × 10⁻¹⁶ Ω m² in the ab plane and 13.3 along c, with a harmonic mean of 8.31.", "The remaining notes are on the crystal's structure and ground state.", "Another structure of this formula, one from Alexandria in space group R-3m, lies 6 meV per atom below the crystal.", "The magnetic order is undecided, since the lowest states are too close to rank with confidence."]}, "run_times": {"this_property": ["r²SCAN single point with band energies, 6 runs (8 atoms, 2,400 k-points, spin-polarised): from 20 s (bands at 294 k-points) to 27 s (bands at 240 k-points) on 16 vCPUs (AMD EPYC), summing to 2.3 min.", "BoltzTraP2, band interpolation and Boltzmann transport, 3 runs (8 atoms, 28 bands): from 12 s (108 irreducible k-points) to 24 s (588 irreducible k-points) on 4 vCPUs (AMD EPYC), summing to 55 s.", "Together these used 40 vCPU-minutes."]}}